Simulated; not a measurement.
{"formula": "Cr3Se4", "space_group": "C2/m", "property": "surface energy and work function", "of": {"face": "(0 0 1)", "terminations": ["half a plane of Cr, with Se at 0.98 Å beneath it as cut", "half a plane of Cr, with Se at 1.47 Å beneath it as cut"]}, "method": {"name": "r²SCAN on a slab", "program": "dft", "known_error": "In our r²SCAN tests on four faces of Fe and Ni, work functions were 0.25 to 1.0 eV too low, and Fe's mean surface energy matched measurement; other magnets' are untested."}, "notes": ["The slab was started in the crystal's magnetic order, and no other was tried at the face.", "The surface stress is rough: in our test on one face of a metal, it went from 0.8 to 1.9 N/m with the mesh and the thickness.", "The moments are sizes, for each element's outermost atoms, however deep those lie. Each is within a sphere whose radius is about 0.4 of its atom's shortest bond, so a change in that bond at the face changes the value by that alone.", "The cut leaves half of one plane on each side, and a face that ends in a whole plane can have very different values.", "The cut breaks 16.3 Cr–Se (2.50 to 2.65 Å) bonds per nm², for the two new faces together.", "The slab's two sides differ, so its energy and stress are their means, and any pair of numbers is in the order of the terminations.", "The slab is bare and stoichiometric. A learned potential (PET-OMat) chose its cut and starting positions, from which r²SCAN relaxed it, with its middle held. A reconstruction may have been missed, and no other thickness was tried.", "The remaining notes are on the crystal's structure and ground state.", "Without a U, r²SCAN can turn an insulating sulfide or selenide with moments into a metal, as r²SCAN did GaV₄S₈ in our tests, though most such metals had no gap in HSE06 either.", "r²SCAN can give a metal moments that are too large, or that the real one lacks, and can choose the wrong order.", "r²SCAN's large moments on Cr made several metals' volumes over 5% too large in our tests."], "structure": {"cell": {"a": 13.379, "b": 3.669, "c": 6.414, "beta": 117.13}, "sites": [["Cr", "2a", 0, 0, 0], ["Cr", "4i", 0.2615, 0, 0.2797], ["Se", "4i", 0.1243, 0, 0.4516], ["Se", "4i", 0.3657, 0, 0.022]], "relaxed_in": "r²SCAN", "starting_structure": "a calculated one from the Materials Project", "slab": {"atoms": 28, "thickness_A": 11.4, "surface_cell": {"a": 6.94, "b": 7.34, "gamma": 105.3}}}, "values": {"mean_surface_energy_J_per_m2": 0.89, "work_function_eV": [4.62, 3.94], "mean_tensile_surface_stress_averaged_over_directions_N_per_m": 0.5, "outer_atoms_move_out_from_slab_middle_A": [{"Cr": -0.58}, {"Cr": -0.36}], "moment_within_spheres_of_topmost_atoms_μB": [{"Cr": 3.13}, {"Cr": 3.6}], "their_moment_within_spheres_in_the_crystal_μB": [{"Cr": 3.12}, {"Cr": 3.12}]}, "ground_state": {"method": "r²SCAN", "program": "dft", "energy_above_hull_meV_per_atom": 0, "magnetic_order": "ferromagnetic"}, "notes_on_the_results": {"notes": ["Another cut of this face gives 0.87 J/m², as the mean of its two sides."]}, "run_times": {"this_property": ["The learned potential PET-OMat, first guess at the structure, which DFT may not use (7 atoms): 12 s on 4 vCPUs (AMD EPYC).", "The learned potential PET-OMat, screening and relaxations of candidate slabs, 3 runs (at most 96 atoms): from 27 s (1 face) to 2.3 min (15 faces) on 16 vCPUs, summing to 3.4 min.", "r²SCAN relaxation in a fixed cell, 4 runs (spin-polarised, cell with vacuum): from 30 s (14 atoms, 60 k-points, 4 steps) to 2.3 min (28 atoms, 30 k-points, 5 steps) on 16 vCPUs (AMD EPYC), summing to 4.3 min.", "r²SCAN single point, 8 runs (spin-polarised): from 35 s (14 atoms, 135 k-points, cell with vacuum) to 3.0 min (28 atoms, 64 k-points, cell with vacuum) on 16 vCPUs (AMD EPYC), summing to 10 min.", "Together these used 4.8 vCPU-hours.", "These runs were for 4 cuts of its faces together."]}}